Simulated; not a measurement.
{"pair": "Rh–Hf", "atomic_numbers": [45, 72], "series": ["Short-range repulsion between Rh and another atom", "Short-range repulsion between Hf and another atom"], "about": "The energy of two neutral atoms as they're pushed together, over that of the separate atoms in the same method. It sets how an ion scatters and slows in plasma etching, sputtering and implantation. Each value is that of the lowest electronic state found with the nuclei at rest. A real collision can be too fast to stay in that state, and can eject electrons, and in a solid the neighbours change the last few eV.", "method": "All-electron calculations in PySCF, spin-unrestricted, with scalar relativity (spin-free X2C), Gaussian nuclei, density fitting and no spin–orbit coupling. The basis is Dyall's uncontracted all-electron triple-zeta one, to which we added even-tempered diffuse functions, and d and f functions in its gaps. It has no counterpoise correction. Of the functionals, r²SCAN is the main one, and only ωB97M-V has a term for dispersion.", "search": "At each distance r²SCAN searched the spins and the numbers of filled σ, π, δ and φ orbitals, in the like double-zeta basis, with real orbitals and the symmetry C2v. It moved one electron at a time, tried the neighbouring distances' configurations and orbitals, and tried opposite spins on the two atoms. The other methods ranked up to twelve of its configurations within 2 eV of its lowest, in that basis. Its own lowest few and each of theirs were then run in the triple-zeta basis, where each method gives its lowest. They all start from r²SCAN's orbitals, so they can miss a state that it puts higher or lacks, as where Hartree–Fock would part the two spins further, or slide into another of the same symmetry. No solution's stability was tested, so one may be a saddle point, and too high. For each free atom, up to eight within 2 eV were run in every method. A d-block atom was also run from every high-spin filling of its s and d orbitals, and of their hybrids. Under about 100 eV, Hartree–Fock then made a like search of its own for the pair, and gives the lower of its two results. MP2 and CCSD(T) weren't run on that search's states.", "correlated_methods": "CCSD(T) is unrestricted MP2 in the triple-zeta basis, plus the difference between CCSD(T) and MP2 in the double-zeta one, without its highest empty orbitals. For the pair it's the lowest over the configurations that are lowest in r²SCAN, ωB97M-V or MP2. A run with an amplitude over 0.6 has broken down, and isn't counted, for the pair or for an atom. CCSD(T) also needs the same Hartree–Fock determinant in both bases. So under 100 eV it isn't given where a jump in the difference between their MP2 correlation energies suggests otherwise, as at about 0.2% of points. MP2 and CCSD(T) correlate the outer 43 of the 117 electrons, and are given only at distances where a gap still lies between those and the rest. In MP2 tests of four heavy pairs that freeze shallow shells, that raised the repulsion by up to 4% at 20 to 110 eV, and by up to 16% at a few eV.", "formulas": "ZBL, Kr–C and Molière aren't calculations of this pair. They're the general screened Coulomb formulas that simulators of sputtering and implantation use, with the last two on Firsov's screening length, as in SDTrimSP's manual (Mutzke et al., report IPP 2019-02).", "numerical_checks": "A sample of 89 pairs was searched again, about twice as widely. Atoms with open d shells are the hardest to search, and there is one such atom in 39 of those pairs, and two in 14. Of the sample's 1845 distances, the second search was over 0.05 eV lower at 5 (at worst by 0.08 eV, for Mg–La at 2.2 Å, or 4% of its energy of 2.11 eV), and the first at 4 (at worst by 0.12 eV, for Br–Zr at 2 Å, or 7.1% of its energy of -1.67 eV). At 24 test geometries of 12 pairs, a much finer grid, exact integrals on the same density, and dropping fewer nearly dependent functions each moved r²SCAN's repulsion by at most 0.004 eV, and at most 0.7%.", "lab_check": "This sort of pair hasn't been checked against measurements, which we have only for pairs of noble gases. Pairs of noble gases missed our check against 26 curves of 14 pairs, which were fitted to the scattering of fast beams between 1954 and 1974, and mostly come from one review (Leonas, Sov. Phys. Usp. 15, 266 (1973)). At the middles of those curves, from 0.4 to 78 eV, r²SCAN's closest approach is off by a mean 5.4% (the mark was 5%, the signed mean is +3.7% and the worst 13%), CCSD(T)'s by 5.4% and the ZBL formula's by 9.7%. In its changes between pairs, of a mean 0.61 Å, r²SCAN is off by 21% (the mark was a third), with the right sign in 219 of the 222 over 0.1 Å.", "doubts": ["All the methods lack spin–orbit coupling, which is strong in Hf. In rough tests of six pairs with W, Pt, Pb or Bi (smeared r²SCAN without spin, in the double-zeta basis), it raised the repulsion by 8 to 48% at 2 to 5 eV, and moved it by up to 5% near 35 eV, and by at most 0.6% over 200 eV. So the last few eV are probably too low, and the free atom's spin needn't be the real one's.", "Some of these results are doubtful; see the notes after them."], "free_atoms_in_r²SCAN": {"Rh": {"spin": 3, "highest_filled_level_eV": -4.94, "spin_in_other_methods": {"LDA": 1, "MP2": 1}}, "Hf": {"spin": 2, "highest_filled_level_eV": -3.78}}, "energies_eV": [{"distance_Å": 0.35, "r²SCAN": 10750.0, "LDA": 10726.8, "PBE0": 10744.7, "ωB97M-V": 10750.1, "Hartree–Fock": 10758.8, "ZBL": 11768.4, "Kr–C": 10538.6, "Molière": 12098.0}, {"distance_Å": 0.4, "r²SCAN": 7343.0, "LDA": 7324.0, "PBE0": 7338.4, "ωB97M-V": 7343.1, "Hartree–Fock": 7348.0, "MP2": 7344.0, "CCSD(T)": 7346.0, "ZBL": 8080.1, "Kr–C": 7162.6, "Molière": 8602.1}, {"distance_Å": 0.45, "r²SCAN": 5108.0, "LDA": 5093.0, "PBE0": 5104.6, "ωB97M-V": 5108.2, "Hartree–Fock": 5110.8, "MP2": 5106.9, "CCSD(T)": 5108.8, "ZBL": 5705.7, "Kr–C": 5001.3, "Molière": 6244.0}, {"distance_Å": 0.5, "r²SCAN": 3581.7, "LDA": 3569.9, "PBE0": 3578.9, "ωB97M-V": 3581.7, "Hartree–Fock": 3581.8, "MP2": 3576.7, "CCSD(T)": 3578.8, "ZBL": 4121.5, "Kr–C": 3570.9, "Molière": 4601.5}, {"distance_Å": 0.6, "r²SCAN": 1893.5, "LDA": 1885.2, "PBE0": 1892.3, "ωB97M-V": 1894.5, "Hartree–Fock": 1895.2, "MP2": 1888.2, "CCSD(T)": 1891.0, "ZBL": 2266.8, "Kr–C": 1919.4, "Molière": 2581.2}, {"distance_Å": 0.7, "r²SCAN": 1071.9, "LDA": 1065.6, "PBE0": 1071.4, "ωB97M-V": 1073.2, "Hartree–Fock": 1075.1, "MP2": 1067.0, "CCSD(T)": 1070.4, "ZBL": 1314.4, "Kr–C": 1088.0, "Molière": 1492.4}, {"distance_Å": 0.8, "r²SCAN": 620.0, "LDA": 615.1, "PBE0": 620.0, "ωB97M-V": 621.5, "Hartree–Fock": 624.2, "MP2": 615.3, "CCSD(T)": 619.1, "ZBL": 792.7, "Kr–C": 640.5, "Molière": 881.4}, {"distance_Å": 0.9, "r²SCAN": 361.7, "LDA": 357.6, "PBE0": 362.0, "ωB97M-V": 363.0, "Hartree–Fock": 366.2, "MP2": 357.3, "CCSD(T)": 360.9, "ZBL": 493.4, "Kr–C": 387.6, "Molière": 528.9}, {"distance_Å": 1.0, "r²SCAN": 213.5, "LDA": 210.1, "PBE0": 213.9, "ωB97M-V": 214.7, "Hartree–Fock": 218.3, "MP2": 209.8, "CCSD(T)": 213.1, "ZBL": 315.3, "Kr–C": 239.2, "Molière": 321.4}, {"distance_Å": 1.1, "r²SCAN": 127.1, "LDA": 124.0, "PBE0": 127.5, "ωB97M-V": 128.2, "Hartree–Fock": 131.8, "MP2": 123.8, "CCSD(T)": 126.9, "ZBL": 206.2, "Kr–C": 149.9, "Molière": 197.3}, {"distance_Å": 1.2, "r²SCAN": 75.19, "LDA": 72.39, "PBE0": 75.64, "ωB97M-V": 76.22, "Hartree–Fock": 79.89, "MP2": 72.03, "CCSD(T)": 75.18, "ZBL": 137.7, "Kr–C": 94.96, "Molière": 122.1}, {"distance_Å": 1.3, "r²SCAN": 43.38, "LDA": 40.53, "PBE0": 43.74, "ωB97M-V": 44.2, "Hartree–Fock": 48.23, "MP2": 40.29, "CCSD(T)": 43.31, "ZBL": 93.74, "Kr–C": 60.71, "Molière": 76.08}, {"distance_Å": 1.4, "r²SCAN": 23.56, "LDA": 20.79, "PBE0": 23.95, "ωB97M-V": 24.36, "Hartree–Fock": 28.82, "MP2": 20.66, "CCSD(T)": 23.52, "ZBL": 64.9, "Kr–C": 39.09, "Molière": 47.7}, {"distance_Å": 1.5, "r²SCAN": 11.31, "LDA": 8.632, "PBE0": 11.74, "ωB97M-V": 12.12, "Hartree–Fock": 16.72, "MP2": 8.484, "CCSD(T)": 11.32, "ZBL": 45.64, "Kr–C": 25.32, "Molière": 30.06}, {"distance_Å": 1.6, "r²SCAN": 3.843, "LDA": 1.252, "PBE0": 4.319, "ωB97M-V": 4.696, "Hartree–Fock": 9.419, "MP2": 1.046, "CCSD(T)": 3.893, "ZBL": 32.54, "Kr–C": 16.48, "Molière": 19.03}, {"distance_Å": 1.8, "r²SCAN": -3.101, "LDA": -5.576, "PBE0": -2.561, "ωB97M-V": -2.174, "Hartree–Fock": 2.751, "MP2": -5.872, "CCSD(T)": -3.262, "ZBL": 17.15, "Kr–C": 7.069, "Molière": 7.709}, {"distance_Å": 2.0, "r²SCAN": -4.971, "LDA": -7.385, "PBE0": -4.411, "ωB97M-V": -4.002, "Hartree–Fock": 0.934, "MP2": -7.51, "CCSD(T)": -5.193, "ZBL": 9.394, "Kr–C": 3.071, "Molière": 3.163}], "closest_approach": {"about": "The turning point of a head-on collision with that energy in the centre-of-mass frame, by interpolating each method's energies.", "values": [{"energy_eV": 1, "distance_Å": {"r²SCAN": 1.657, "LDA": 1.605, "PBE0": 1.669, "ωB97M-V": 1.678, "Hartree–Fock": 1.987, "MP2": 1.601, "CCSD(T)": 1.657, "ZBL": 2.823, "Kr–C": 2.273, "Molière": 2.262}, "formulas'_errors_in_%_of_r²SCAN's_distance": {"ZBL": 70.3, "Kr–C": 37.1, "Molière": 36.5}, "of_the_methods_but_Hartree–Fock": {"spread_in_%_of_r²SCAN's_distance": 4.7, "against_ZBL": "all stop the atoms closer together"}}, {"energy_eV": 3, "distance_Å": {"r²SCAN": 1.616, "LDA": 1.57, "PBE0": 1.625, "ωB97M-V": 1.633, "Hartree–Fock": 1.785, "MP2": 1.568, "CCSD(T)": 1.616, "ZBL": 2.407, "Kr–C": 2.006, "Molière": 2.012}, "formulas'_errors_in_%_of_r²SCAN's_distance": {"ZBL": 48.9, "Kr–C": 24.1, "Molière": 24.5}, "of_the_methods_but_Hartree–Fock": {"spread_in_%_of_r²SCAN's_distance": 4.0, "against_ZBL": "all stop the atoms closer together"}}, {"energy_eV": 10, "distance_Å": {"r²SCAN": 1.514, "LDA": 1.486, "PBE0": 1.519, "ωB97M-V": 1.524, "Hartree–Fock": 1.59, "MP2": 1.484, "CCSD(T)": 1.515, "ZBL": 1.979, "Kr–C": 1.718, "Molière": 1.742}, "formulas'_errors_in_%_of_r²SCAN's_distance": {"ZBL": 30.7, "Kr–C": 13.4, "Molière": 15.0}, "of_the_methods_but_Hartree–Fock": {"spread_in_%_of_r²SCAN's_distance": 2.6, "against_ZBL": "all stop the atoms closer together"}}, {"energy_eV": 30, "distance_Å": {"r²SCAN": 1.362, "LDA": 1.347, "PBE0": 1.364, "ωB97M-V": 1.366, "Hartree–Fock": 1.392, "MP2": 1.346, "CCSD(T)": 1.362, "ZBL": 1.625, "Kr–C": 1.461, "Molière": 1.5}, "formulas'_errors_in_%_of_r²SCAN's_distance": {"ZBL": 19.3, "Kr–C": 7.3, "Molière": 10.2}, "of_the_methods_but_Hartree–Fock": {"spread_in_%_of_r²SCAN's_distance": 1.5, "against_ZBL": "all stop the atoms closer together"}}, {"energy_eV": 100, "distance_Å": {"r²SCAN": 1.146, "LDA": 1.141, "PBE0": 1.147, "ωB97M-V": 1.148, "Hartree–Fock": 1.155, "MP2": 1.14, "CCSD(T)": 1.146, "ZBL": 1.283, "Kr–C": 1.189, "Molière": 1.242}, "formulas'_errors_in_%_of_r²SCAN's_distance": {"ZBL": 11.9, "Kr–C": 3.7, "Molière": 8.4}, "of_the_methods_but_Hartree–Fock": {"spread_in_%_of_r²SCAN's_distance": 0.7, "against_ZBL": "all stop the atoms closer together"}}, {"energy_eV": 300, "distance_Å": {"r²SCAN": 0.935, "LDA": 0.933, "PBE0": 0.935, "ωB97M-V": 0.936, "Hartree–Fock": 0.938, "MP2": 0.933, "CCSD(T)": 0.935, "ZBL": 1.011, "Kr–C": 0.953, "Molière": 1.014}, "formulas'_errors_in_%_of_r²SCAN's_distance": {"ZBL": 8.1, "Kr–C": 1.9, "Molière": 8.4}, "of_the_methods_but_Hartree–Fock": {"spread_in_%_of_r²SCAN's_distance": 0.4, "against_ZBL": "all stop the atoms closer together"}}, {"energy_eV": 1000, "distance_Å": {"r²SCAN": 0.713, "LDA": 0.711, "PBE0": 0.712, "ωB97M-V": 0.713, "Hartree–Fock": 0.713, "MP2": 0.712, "CCSD(T)": 0.712, "ZBL": 0.753, "Kr–C": 0.716, "Molière": 0.776}, "formulas'_errors_in_%_of_r²SCAN's_distance": {"ZBL": 5.7, "Kr–C": 0.4, "Molière": 8.9}, "of_the_methods_but_Hartree–Fock": {"spread_in_%_of_r²SCAN's_distance": 0.2, "against_ZBL": "all stop the atoms closer together"}}, {"energy_eV": 3000, "distance_Å": {"r²SCAN": 0.526, "LDA": 0.526, "PBE0": 0.526, "ωB97M-V": 0.526, "Hartree–Fock": 0.526, "MP2": 0.526, "CCSD(T)": 0.526, "ZBL": 0.552, "Kr–C": 0.527, "Molière": 0.573}, "formulas'_errors_in_%_of_r²SCAN's_distance": {"ZBL": 4.8, "Kr–C": 0.1, "Molière": 8.9}, "of_the_methods_but_Hartree–Fock": {"spread_in_%_of_r²SCAN's_distance": 0.1, "against_ZBL": "all stop the atoms closer together"}}]}, "momentum_transfer_cross_section": {"about": "The classical scattering integral of 1 − cos θ over the impact area, at that energy in the centre-of-mass frame, by our own quadrature. A calculated curve counts only where it's positive, so the pair's attraction is left out. The nuclear stopping is the energy that the moving atom loses to one at rest, integrated over the impact area, and so is that area times half its loss in a head-on collision. It's for the elements' mean masses, and leaves out electronic stopping.", "values": [{"energy_eV": 100, "area_Å²": {"r²SCAN": 4.65, "LDA": 4.6, "PBE0": 4.66, "ωB97M-V": 4.67, "MP2": 4.6, "CCSD(T)": 4.65, "ZBL": 5.94, "Kr–C": 5.02, "Molière": 5.41}, "formulas'_errors_in_%_of_r²SCAN's_area": {"ZBL": 27.7, "Kr–C": 7.9, "Molière": 16.4}, "nuclear_stopping": {"Rh on Hf": {"energy_in_the_laboratory_eV": 158, "eV_Å²": {"r²SCAN": 340.0, "ZBL": 435.0}}, "Hf on Rh": {"energy_in_the_laboratory_eV": 273, "eV_Å²": {"r²SCAN": 590.0, "ZBL": 754.0}}}}, {"energy_eV": 300, "area_Å²": {"r²SCAN": 3.18, "LDA": 3.16, "PBE0": 3.18, "ωB97M-V": 3.18, "MP2": 3.16, "CCSD(T)": 3.17, "ZBL": 3.76, "Kr–C": 3.31, "Molière": 3.7}, "formulas'_errors_in_%_of_r²SCAN's_area": {"ZBL": 18.3, "Kr–C": 4.2, "Molière": 16.3}, "nuclear_stopping": {"Rh on Hf": {"energy_in_the_laboratory_eV": 473, "eV_Å²": {"r²SCAN": 697.0, "ZBL": 825.0}}, "Hf on Rh": {"energy_in_the_laboratory_eV": 820, "eV_Å²": {"r²SCAN": 1210.0, "ZBL": 1430.0}}}}, {"energy_eV": 1000, "area_Å²": {"r²SCAN": 1.91, "LDA": 1.9, "PBE0": 1.91, "ωB97M-V": 1.91, "MP2": 1.9, "CCSD(T)": 1.91, "ZBL": 2.15, "Kr–C": 1.93, "Molière": 2.24}, "formulas'_errors_in_%_of_r²SCAN's_area": {"ZBL": 12.4, "Kr–C": 1.2, "Molière": 17.6}, "nuclear_stopping": {"Rh on Hf": {"energy_in_the_laboratory_eV": 1577, "eV_Å²": {"r²SCAN": 1400.0, "ZBL": 1570.0}}, "Hf on Rh": {"energy_in_the_laboratory_eV": 2735, "eV_Å²": {"r²SCAN": 2420.0, "ZBL": 2720.0}}}}, {"energy_eV": 3000, "area_Å²": {"r²SCAN": 1.08, "LDA": 1.08, "PBE0": 1.08, "ωB97M-V": 1.08, "MP2": 1.08, "CCSD(T)": 1.08, "ZBL": 1.19, "Kr–C": 1.09, "Molière": 1.29}, "formulas'_errors_in_%_of_r²SCAN's_area": {"ZBL": 10.3, "Kr–C": 0.4, "Molière": 19.1}, "nuclear_stopping": {"Rh on Hf": {"energy_in_the_laboratory_eV": 4730, "eV_Å²": {"r²SCAN": 2380.0, "ZBL": 2620.0}}, "Hf on Rh": {"energy_in_the_laboratory_eV": 8204, "eV_Å²": {"r²SCAN": 4120.0, "ZBL": 4550.0}}}}]}, "electronic_states": {"about": "In r²SCAN. The screening is the energy as a share of the bare nuclei's repulsion. The spin is the excess of electrons with one spin over those with the other, or 2S. Where S² is well over S(S + 1), the determinant mixes several spin states, and its spin needn't be the true ground state's. Other methods' spins are given where their lowest configuration's differs. A dipole is positive if the second atom's end is. The next configuration's energy is over the lowest's, and is given only where one that was run lies within 1 eV. It has to differ in its numbers of σ, π, δ or φ electrons, or of doubly filled orbitals.", "values": [{"distance_Å": 0.35, "screening": 0.0806, "electrons": "41 σ, 48 π, 24 δ, 4 φ", "spin": 1, "S²": 0.76, "highest_filled_level_eV": -3.97, "dipole_D": 2.61, "starts_tried": 7}, {"distance_Å": 0.4, "screening": 0.063, "electrons": "41 σ, 48 π, 24 δ, 4 φ", "spin": 1, "S²": 0.75, "highest_filled_level_eV": -2.51, "dipole_D": 2.0, "spin_in_other_methods": {"Hartree–Fock": 3}, "next_configuration_eV": 0.35, "starts_tried": 23}, {"distance_Å": 0.45, "screening": 0.0493, "electrons": "43 σ, 48 π, 22 δ, 4 φ", "spin": 3, "S²": 3.76, "highest_filled_level_eV": -3.25, "dipole_D": -1.73, "next_configuration_eV": 0.24, "starts_tried": 24}, {"distance_Å": 0.5, "screening": 0.0384, "electrons": "43 σ, 50 π, 20 δ, 4 φ", "spin": 3, "S²": 3.75, "highest_filled_level_eV": -3.35, "dipole_D": 1.52, "next_configuration_eV": 0.23, "starts_tried": 24}, {"distance_Å": 0.6, "screening": 0.0244, "electrons": "43 σ, 50 π, 20 δ, 4 φ", "spin": 3, "S²": 3.75, "highest_filled_level_eV": -3.25, "dipole_D": 0.97, "next_configuration_eV": 0.6, "starts_tried": 20}, {"distance_Å": 0.7, "screening": 0.0161, "electrons": "43 σ, 50 π, 20 δ, 4 φ", "spin": 3, "S²": 3.76, "highest_filled_level_eV": -3.7, "dipole_D": 3.29, "next_configuration_eV": 0.5, "starts_tried": 18}, {"distance_Å": 0.8, "screening": 0.0106, "electrons": "43 σ, 50 π, 20 δ, 4 φ", "spin": 3, "S²": 3.75, "highest_filled_level_eV": -3.59, "dipole_D": 3.12, "spin_in_other_methods": {"LDA": 1}, "next_configuration_eV": 0.3, "starts_tried": 20}, {"distance_Å": 0.9, "screening": 0.00698, "electrons": "44 σ, 49 π, 20 δ, 4 φ", "spin": 1, "S²": 1.0, "highest_filled_level_eV": -3.65, "dipole_D": 2.24, "spin_in_other_methods": {"Hartree–Fock": 3}, "next_configuration_eV": 0.05, "starts_tried": 18}, {"distance_Å": 1.0, "screening": 0.00458, "electrons": "44 σ, 49 π, 20 δ, 4 φ", "spin": 1, "S²": 0.86, "highest_filled_level_eV": -3.52, "dipole_D": 2.51, "spin_in_other_methods": {"Hartree–Fock": 3}, "next_configuration_eV": 0.3, "starts_tried": 19}, {"distance_Å": 1.1, "screening": 0.003, "electrons": "44 σ, 49 π, 20 δ, 4 φ", "spin": 1, "S²": 0.86, "highest_filled_level_eV": -3.42, "dipole_D": 2.34, "next_configuration_eV": 0.33, "starts_tried": 18}, {"distance_Å": 1.2, "screening": 0.00193, "electrons": "44 σ, 49 π, 20 δ, 4 φ", "spin": 1, "S²": 0.96, "highest_filled_level_eV": -3.32, "dipole_D": 1.74, "next_configuration_eV": 0.15, "starts_tried": 41}, {"distance_Å": 1.3, "screening": 0.00121, "electrons": "45 σ, 48 π, 20 δ, 4 φ", "spin": 1, "S²": 0.76, "highest_filled_level_eV": -3.37, "dipole_D": 0.66, "next_configuration_eV": 0.07, "starts_tried": 41}, {"distance_Å": 1.4, "screening": 0.000707, "electrons": "45 σ, 48 π, 20 δ, 4 φ", "spin": 1, "S²": 0.76, "highest_filled_level_eV": -3.4, "dipole_D": 0.52, "next_configuration_eV": 0.31, "starts_tried": 41}, {"distance_Å": 1.5, "screening": 0.000364, "electrons": "45 σ, 48 π, 20 δ, 4 φ", "spin": 1, "S²": 0.76, "highest_filled_level_eV": -3.41, "dipole_D": 0.7, "next_configuration_eV": 0.54, "starts_tried": 33}, {"distance_Å": 1.6, "screening": 0.000132, "electrons": "45 σ, 48 π, 20 δ, 4 φ", "spin": 1, "S²": 0.76, "highest_filled_level_eV": -3.43, "dipole_D": 1.1, "next_configuration_eV": 0.73, "starts_tried": 31}, {"distance_Å": 1.8, "screening": -0.00012, "electrons": "45 σ, 48 π, 20 δ, 4 φ", "spin": 1, "S²": 0.76, "highest_filled_level_eV": -3.48, "dipole_D": 1.86, "next_configuration_eV": 0.58, "starts_tried": 31}, {"distance_Å": 2.0, "screening": -0.000213, "electrons": "45 σ, 48 π, 20 δ, 4 φ", "spin": 1, "S²": 0.77, "highest_filled_level_eV": -3.58, "dipole_D": 2.31, "next_configuration_eV": 0.34, "starts_tried": 38}]}, "convergence_with_the_basis": [{"distance_Å": 0.5, "r²SCAN_eV": {"double_zeta": 3613.4, "triple_zeta": 3581.7, "quadruple_zeta": 3573.9}, "triple_over_quadruple_in_%": 0.2}, {"distance_Å": 0.9, "r²SCAN_eV": {"double_zeta": 368.6, "triple_zeta": 361.7, "quadruple_zeta": 359.4}, "triple_over_quadruple_in_%": 0.6}, {"distance_Å": 1.4, "r²SCAN_eV": {"double_zeta": 24.2, "triple_zeta": 23.56, "quadruple_zeta": 23.3}, "triple_over_quadruple_in_%": 1.1}, {"distance_Å": 1.6, "r²SCAN_eV": {"double_zeta": 4.064, "triple_zeta": 3.843, "quadruple_zeta": 3.726}, "triple_over_quadruple_in_%": 3.1}], "against_VASP": {"about": "How close VASP's PAW files can come. These are other runs than those above: r²SCAN without spin and with Fermi smearing of 0.3 eV, for the pair and its atoms, so that both codes treat spin and occupations alike. The values are free energies. VASP had its PBE-made files, a cubic box of 11 Å and the stated cutoff. Its error is against PySCF with all electrons, and includes those of its frozen cores, its overlapping spheres, its cutoff and its box, and that of PySCF's basis. The box's reached 3.5% in tests with Cs, at 3 eV. VASP's error is given as a percentage only where the all-electron repulsion is over 3 eV. A null is a run that didn't converge or finish, as VASP's may not where its spheres overlap far.", "values": [{"distance_Å": 1.1, "all_electrons_eV": 126.2, "VASP_eV": {"Rh and Hf at 400 eV": 9.22, "Rh_pv and Hf_pv at 400 eV": 126.6, "Rh_sv_GW and Hf_sv_GW at 900 eV": 139.2}, "error_in_%": {"Rh and Hf at 400 eV": -92.7, "Rh_pv and Hf_pv at 400 eV": 0.3, "Rh_sv_GW and Hf_sv_GW at 900 eV": 10.3}}, {"distance_Å": 1.2, "all_electrons_eV": 74.28, "VASP_eV": {"Rh and Hf at 400 eV": 0.722, "Rh_pv and Hf_pv at 400 eV": 79.03, "Rh_sv_GW and Hf_sv_GW at 900 eV": 83.94}, "error_in_%": {"Rh and Hf at 400 eV": -99.0, "Rh_pv and Hf_pv at 400 eV": 6.4, "Rh_sv_GW and Hf_sv_GW at 900 eV": 13.0}}, {"distance_Å": 1.3, "all_electrons_eV": 42.45, "VASP_eV": {"Rh and Hf at 400 eV": -3.858, "Rh_pv and Hf_pv at 400 eV": 46.62, "Rh_sv_GW and Hf_sv_GW at 900 eV": 48.43}, "error_in_%": {"Rh and Hf at 400 eV": -109.1, "Rh_pv and Hf_pv at 400 eV": 9.8, "Rh_sv_GW and Hf_sv_GW at 900 eV": 14.1}}, {"distance_Å": 1.4, "all_electrons_eV": 22.74, "VASP_eV": {"Rh and Hf at 400 eV": -6.181, "Rh_pv and Hf_pv at 400 eV": 25.25, "Rh_sv_GW and Hf_sv_GW at 900 eV": 26.08}, "error_in_%": {"Rh and Hf at 400 eV": -127.2, "Rh_pv and Hf_pv at 400 eV": 11.1, "Rh_sv_GW and Hf_sv_GW at 900 eV": 14.7}}, {"distance_Å": 1.5, "all_electrons_eV": 10.55, "VASP_eV": {"Rh and Hf at 400 eV": -7.259, "Rh_pv and Hf_pv at 400 eV": 11.8, "Rh_sv_GW and Hf_sv_GW at 900 eV": 12.31}, "error_in_%": {"Rh and Hf at 400 eV": -168.8, "Rh_pv and Hf_pv at 400 eV": 11.9, "Rh_sv_GW and Hf_sv_GW at 900 eV": 16.6}}, {"distance_Å": 1.6, "all_electrons_eV": 3.124, "VASP_eV": {"Rh and Hf at 400 eV": -7.615, "Rh_pv and Hf_pv at 400 eV": 3.65, "Rh_sv_GW and Hf_sv_GW at 900 eV": 3.997}, "error_in_%": {"Rh and Hf at 400 eV": -343.8, "Rh_pv and Hf_pv at 400 eV": 16.8, "Rh_sv_GW and Hf_sv_GW at 900 eV": 28.0}}, {"distance_Å": 1.8, "all_electrons_eV": -3.826, "VASP_eV": {"Rh and Hf at 400 eV": -7.472, "Rh_pv and Hf_pv at 400 eV": -3.805, "Rh_sv_GW and Hf_sv_GW at 900 eV": -3.694}}, {"distance_Å": 2.0, "all_electrons_eV": -5.756, "VASP_eV": {"Rh and Hf at 400 eV": -6.913, "Rh_pv and Hf_pv at 400 eV": -5.799, "Rh_sv_GW and Hf_sv_GW at 900 eV": -5.79}}, {"distance_Å": 2.2, "all_electrons_eV": -5.728, "VASP_eV": {"Rh and Hf at 400 eV": -6.068, "Rh_pv and Hf_pv at 400 eV": -5.755, "Rh_sv_GW and Hf_sv_GW at 900 eV": -5.754}}, {"distance_Å": 2.4, "all_electrons_eV": -4.992, "VASP_eV": {"Rh and Hf at 400 eV": -5.072, "Rh_pv and Hf_pv at 400 eV": -4.998, "Rh_sv_GW and Hf_sv_GW at 900 eV": -4.99}}]}, "notes_on_the_results": {"doubts": ["At 0.6, 1.2 Å a coupled-cluster amplitude is over 0.25, so one determinant describes the pair poorly, and MP2 and CCSD(T) are less sure there.", "At 1.4, 1.5, 1.6, 1.8, 2 Å MP2 is over 1.5 eV and over 10% from CCSD(T), so its second order isn't enough there."]}, "run_times": ["a free atom's levels in PySCF, in r²SCAN and then Hartree–Fock, to choose its frozen core, 2 runs (1 atoms): 20 to 23 s each on 16 vCPUs (AMD EPYC).", "all-electron runs of a free atom in PySCF: a search of its configurations in r²SCAN, and then LDA, PBE0, ωB97M-V, Hartree–Fock, MP2 and CCSD(T), 2 runs (1 atoms): 159 to 361 s each on 16 vCPUs (AMD EPYC, Intel Xeon).", "all-electron runs of the pair at each distance in PySCF: a search of its configurations in r²SCAN, and then LDA, PBE0, ωB97M-V, Hartree–Fock, MP2 and CCSD(T) (2 atoms): 17,339 s on 32 vCPUs (AMD EPYC).", "a search of the pair's configurations, in all-electron Hartree–Fock in PySCF (2 atoms): 3,776 s on 32 vCPUs (AMD EPYC).", "all-electron runs of a free atom in PySCF, from each high-spin filling of its s and d orbitals: r²SCAN, LDA, PBE0, ωB97M-V, Hartree–Fock, MP2 and CCSD(T), 2 runs (1 atoms): 159 to 365 s each on 16 vCPUs (AMD EPYC, Intel Xeon).", "all-electron r²SCAN single points without spin in PySCF, of the pair and its atoms (2 atoms): 570 s on 16 vCPUs (Intel Xeon)."]}